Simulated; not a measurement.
{"formula": "Fe2VGe", "space_group": "Fm-3m", "property": "Bader charges", "method": {"name": "r²SCAN, with Bader's analysis of the density", "program": "our DFT code", "known_error": "In our tests on over 100 crystals, our DFT code's and VASP's mean charges of an element differed by 0.01 e in the median, and by about 0.3 e at most, in perchlorates, where our DFT code's match a calculation with all the electrons."}, "notes": ["A Bader charge is not an oxidation state: in a salt it's usually smaller, and in an alloy it also counts how the atoms share the space.", "Our own script averages the atoms' charges, and gives any maximum of the density on a bond between two like atoms of a non-metal or metalloid to those atoms.", "Electrons between the atoms, as in an electride, count as an atom's unless the density has a maximum there.", "The remaining notes are on the crystal's structure and ground state.", "r²SCAN puts the magnetic metals Cr, Fe and Co too low in energy beside many of their compounds, so one that has been made can seem unstable, most of all where that element is among its competing phases.", "r²SCAN can give a metal moments that are too large, or that the real one lacks, and can choose the wrong order."], "caution": "The crystal's structure or ground state is in some doubt; see the notes after the results.", "values": {"mean_charges_e": {"Fe": -0.24, "V": 0.93, "Ge": -0.44}, "mean_basin_volumes_Å3": {"Fe": 11.7, "V": 9.7, "Ge": 14.3}}, "structure": {"cell": {"a": 5.75}, "sites": [["Fe", "8c", 0.25, 0.25, 0.25], ["V", "4a", 0, 0, 0], ["Ge", "4b", 0.5, 0.5, 0.5]], "relaxed_in": "r²SCAN", "starting_structure": "a calculated one from the Open Quantum Materials Database"}, "ground_state": {"method": "r²SCAN", "program": "our DFT code", "energy_above_hull_meV_per_atom": 62, "magnetic_order": "antiferromagnetic"}, "notes_on_the_results": {"notes": ["The remaining notes are on the crystal's structure and ground state.", "In its magnetic order, a distortion strains the crystal by up to 2.6%, which is averaged out in the structure that is given."]}, "run_times": {"this_property": ["Our DFT code, r²SCAN single point with Bader charges (8 atoms, 864 k-points, spin-polarised): 94 s on 4 vCPUs (AMD EPYC)."]}}